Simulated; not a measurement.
{"film": "amorphous InGaZnO₄ of low density (5.53 g/cm³)", "defect": "a proton", "series": "Protons in whole cells of amorphous In–Ga–Zn oxides, from film to film", "method": "Plane-wave PAW DFT in our DFT code, at the one k-point (¼, ¼, ¼) and at the film's own fixed lattice. r²SCAN found the structures, with the middle of a smooth cutoff at 330 eV in the searches and then at 540 eV. HSE06, DD-PBE0 and HISS are single points at those structures, at 510 eV. DD-PBE0 has 1/ε∞ = 0.292 of exact exchange, by the film's calculated ε∞, and HISS is a double range-separated hybrid. An even number of electrons was relaxed without spin, and then tested for a lower magnetic state in r²SCAN, but not in the hybrids. \"HSE06, relaxed\" has each structure converged again in HSE06. The search alone was at the k-point (½, ½, ½). A site is named by the metals about its O in the perfect film. The proton was relaxed from three starts on every O, and from more on the lower ones, with no anneal of the film. The hydride was relaxed in holes throughout the cell, and again about the lowest. A minimum or a hop wasn't kept if its atoms that move over 0.5 Å are 20 or more, and form a chain across the cell, and so join their own images. A glass can relax for good when it's disturbed. So at low or limiting minima the defect was undone and the film relaxed, and any gain of over 0.05 eV was added back there, and at each minimum that is nearer to that film than to the first. That test can miss a gain, so a low site may still owe some of its depth to one. It can also find a gain that a form hadn't taken, which puts that form too high. At −1, H was also searched throughout the cell as a hydroxyl beside two electrons that metals trap, mostly by drawing two metals together as the O between them made way. That search was at (¼, ¼, ¼), and passed over any form whose undoing left the glass itself lower. Each such form has its own correction for images. It had no hops, so how fast it arises is unknown. Hops between those minima were then tried in rounds, the likeliest to carry the flow first, by nudged elastic bands or from guessed saddles, and each saddle was converged and relaxed down both sides. It gets the lesser of their gains, and lies no lower than either. A converged elastic band also joins its own ends, at its top, and a low one that failed to was run longer, with twice the images. A band can step over a narrow saddle or a gain, or pass through a minimum or a hop that spans the cell, and so may join its ends too low. The search paired only minima whose O lie within 3.5 Å in the perfect film, and tried at most two hops between two O. But the film can shift two O together, so a last stage also allowed pairs whose O lie further apart, and any hop that was guessed to be low. It tried those that were likely to lower the way across, in up to six rounds. The long-range barrier is the top of the lowest way that was found from a site to its own periodic image, over the cell's lowest site, without the zero-point energy. The diffusivity D is that of one defect in equilibrium on the whole periodic network, as the mean of three axes. The search aims at the lowest way in any direction, so D is often that of one channel, which repeats from cell to cell. Rates are from harmonic transition-state theory with quantum modes and no thermal expansion, times Skodje and Truhlar's tunnelling factor for a parabolic barrier. A prefactor is one saddle's rate divided by exp(−barrier/kT), so it includes the zero-point energy, which the barrier leaves out. Every method's rate has r²SCAN's prefactor, in which any other mode within 15 cm⁻¹ of zero counts as 15. The modes are the whole cell's, at the search's settings. A site's share of the time includes its vibrations' free energy, and a rate from the lowest site counts only for that site's share. Only the sites and saddles that matter most were converged at 540 eV, and have their own hybrids and modes. The rest keep the search's energies, moved as those moved on average, though a hybrid can reorder them by a few tenths of an eV. A linear fit of ours, of the hybrids' energies to interatomic distances, then picked any further minima of charge +1 that a hybrid might put under the lowest, and up to three of those were converged too. One was passed over if it lay in another relaxed film, or if its own or a neighbour's undoing showed a gain in r²SCAN, or by that fit one of over half its depth in a hybrid. No value is the fit's. It also picked saddles to converge, where their assumed heights made a hybrid's way across seem too low or too high. A step's free energy is never taken as lower than that of either end. Where unconverged minima more than halved D in that way, the weightiest were converged too. A missed hop would make D too low, and a missed deeper site too high. A real film also has rarer and deeper sites than one cell, and other defects that trap, so fewer defects should move more slowly there. A formation energy has the Fermi level at the same method's conduction edge, with the atoms at rest, counts O from ½O₂ and H from ½H₂, and has Kumagai and Oba's correction for a charge's images, as the mean over the cell's converged structures at that charge. The level is the Fermi level at which the lowest forms that were found at the two charges tie, wherever they lie in the cell. It's counted from that edge, so one in the gap is negative. D at the edge is for the Fermi level at the conduction edge, if the proton freely becomes the cell's lowest hydride or, where that was searched, its lowest hydroxyl beside two trapped electrons, which are assumed not to move. It counts H's own three modes in each. A hydride can in fact hop, which may raise it by several decades where the (+1/−1) level is in the gap, while a lower form at −1 would lower it. In, Ga and Zn count as bonded to O within 2.65, 2.35 and 2.5 Å, and to H within 2.45, 2.2 and 2.25. A bond to O is broken or made if it passes that by 0.15 Å on both sides.", "film's_making": "The film is modelled by 8 cubic, periodic and stoichiometric cells of 168 atoms, with no surface and no hydrogen of their own. A learned potential cooled each from a melt, at 10 K/ps from 1,900 to 700 K, in a swollen box that it then released, which left it less dense, with wider voids. r²SCAN relaxed the cells to zero pressure, though a cube keeps a shear stress of about 1 GPa, and aged them: it put a vacancy (neutral, and +2) or a proton at each O, or a hydride beside each metal atom, relaxed, undid that and relaxed again, and kept any form that was over 0.04 eV lower with no O–O or metal–metal bond. A wider search can still find lower ones. A sputtered or ALD film isn't made so, and its structure may differ.", "known_errors": "In six cells of different compositions, r²SCAN's search went on with more starts at every O and about 70% more hops, but within its limits on which minima it pairs. That moved the barrier by at most 0.04 eV (3%), and D at 300 °C by at most 0.4 of a decade. An anneal by a learned potential, of 32 ps at up to 900 K, then led to a deeper site in two, by 0.12 and 0.18 eV (9 and 15% of the barrier, and about a decade in D), or in all six, by up to 0.5, if changes that span the cell count. In 14 cells the lowest site and the two weightiest saddles were converged again in a cell eight times as large, in r²SCAN at the lower cutoff and with no new search. The heights of 27 saddles moved by 0.12 eV (root mean square; 9% of the mean barrier), and by up to 0.3, while 1 didn't converge. None of those cells was of lowered density. Some of a site's depth in a hybrid may be a gain of the film's that r²SCAN lacks. The remaining tests were of single hops in such films. At the full cutoff and with opposite finite differences, 12 hops' r²SCAN prefactors moved by 0.08 of a decade (root mean square; 20%), but the harmonic approximation itself wasn't tested. At the same structures, 31 r²SCAN barriers differed in VASP by 0.05 eV (root mean square; 6%). Against the RPA at the same structures, 36 barriers of defects with H were on average 12% lower in r²SCAN, and 7 to 8% in HSE06 and DD-PBE0, while HISS's scattered by 12%. For 24 of bare vacancies, the root mean square difference was 5% in HSE06 and DD-PBE0, 10% in r²SCAN and 14% in HISS.", "lab_check": "For H⁺ in crystalline In₂O₃, HSE06's diffusivity at 450 °C was 6 times the measured one, within our bar of 30 times, but its activation energy was 44% (0.21 eV) too high, which misses our bar of 25%. In amorphous InGaZnO₄, HSE06's diffusivity (a geometric mean of eight cells) was off from four measured ones by a factor of 12 (from the logarithms' root mean square), within the bar of 30, being about 12 times too low at 100 °C and 19 times too high at 400. Its activation energy was 54% (0.44 eV) over the slope through those four, which misses the bar of 25%, and the other methods' were 46 to 68% over. The search was widened after the first comparison, in which HSE06 had a factor of 14 and 61%. The four are from one study, by way of a later paper's figure, of films rich in H whose ratio we took to be 1:1:1, and don't lie on one line: deuterium's slope up to 200 °C is 0.89 eV, and H's from 300 °C is 1.29. In crystalline ZnO, where we set no bar as measured slopes disagree, HSE06's diffusivity at 300 °C was about 85 times two measured ones, which traps may lower. Models of films' anneals and transistors' drift that were built on like calculations have missed their tests against measurements.", "cell": {"name": "cell 5", "atoms": "In24 Ga24 Zn24 O96", "side_Å": 13.09, "film's_density_g/cm³": 5.53, "defects_per_cm³": "4e+20"}, "search": "432 relaxations and 379 tried hops (19 of them in the last stage) gave 374 minima and 324 saddles that were kept. Of those, 4 sites and 14 tops were converged at 540 eV and kept, which in r²SCAN at 300 °C have 99% of the defect's time and 94% of the resistance. The main ones are given.", "lowest_sites": [{"site": "O 97 (GaZn3)", "hydrogen": [{"nearest_O_Å": 0.972, "next_O_Å": 2.21, "between_those_O_Å": 3.14, "nearest_O's_metals": "Zn at 1.96 Å (5 O), Ga at 2.10 Å (5 O), Zn at 2.39 Å (5 O)", "Bader_charge_e": 0.58}], "film's_change": {"furthest_move": "Zn by 1.58 Å", "move_over_0.5_Å": "4 Zn and 3 O", "bonds_broken": "1 Ga–O and 5 Zn–O", "bonds_made": "5 Zn–O"}, "over_the_lowest_eV": {"r²SCAN": 0.0, "HSE06": 0.0, "DD-PBE0": 0.0, "HISS": 0.0, "HSE06, relaxed": 0.0}, "share_of_the_defect's_time_in_r²SCAN": {"100 °C": "62%", "400 °C": "52%"}}, {"site": "O 97 (GaZn3)", "hydrogen": [{"nearest_O_Å": 0.976, "next_O_Å": 2.09, "between_those_O_Å": 3.03, "nearest_O's_metals": "Zn at 1.97 Å (5 O), Ga at 2.11 Å (5 O), Zn at 2.41 Å (5 O)", "Bader_charge_e": 0.59}], "film's_change": {"furthest_move": "Zn by 1.60 Å", "move_over_0.5_Å": "3 Zn and 3 O", "bonds_broken": "1 Ga–O and 4 Zn–O", "bonds_made": "4 Zn–O"}, "over_the_lowest_eV": {"r²SCAN": 0.03, "HSE06": 0.04, "DD-PBE0": 0.04, "HISS": 0.05, "HSE06, relaxed": 0.04}, "share_of_the_defect's_time_in_r²SCAN": {"100 °C": "38%", "400 °C": "43%"}}], "lowest_way_across_in_r²SCAN": {"steps": 19, "sites": "O 127 (GaZn3), O 104 (GaZn3), O 74 (GaZn2), O 147 (In2Zn), O 112 (GaZn3), O 166 (GaZn3), O 141 (InZn2), O 157 (Ga2Zn), O 127 (GaZn3)"}, "limiting_steps": [{"step": "the proton turns on its O", "top": "a saddle", "sites": ["In2Zn"], "H_moves_Å": 2.47, "film's_change": {"furthest_move": "Zn by 0.85 Å", "move_over_0.5_Å": "1 Zn and 1 O", "bonds_broken": "1 Zn–O", "bonds_made": "1 Zn–O"}, "hydrogen": [{"nearest_O_Å": 0.981, "next_O_Å": 1.88, "between_those_O_Å": 2.8, "nearest_O's_metals": "Zn at 1.90 Å (4 O), In at 2.15 Å (6 O)", "Bader_charge_e": 0.6}], "atoms_within_3.5_Å_of_the_moving_H_xyz": "H 0.00 0.00 0.00; O 0.96 0.15 0.13; O -1.73 -0.57 0.49; In -0.39 -2.15 0.64; Zn 1.06 2.00 -0.30; O 0.02 -2.39 -1.47; In 2.83 -0.88 0.31; O -0.32 2.95 0.76; O -0.25 -1.52 2.69; O 0.92 0.71 -2.94; O 1.74 -2.57 0.78; Zn -1.89 -0.42 2.64; Zn 1.12 -1.22 -2.85; Ga -3.30 -0.40 -0.46", "imaginary_wavenumber_cm⁻¹": 146, "over_the_lowest_site_eV": {"r²SCAN": 1.4, "HSE06": 1.45, "DD-PBE0": 1.47, "HISS": 1.53, "HSE06, relaxed": 1.46}, "prefactor_from_r²SCAN's_lowest_site_THz": {"100 °C": 12.0, "200 °C": 9.9, "300 °C": 8.9, "400 °C": 8.3}, "share_of_the_network's_resistance_in_r²SCAN": {"100 °C": "71%", "400 °C": "54%"}}, {"step": "the proton moves to another O, with its O–H bond whole at the top", "top": "a saddle", "sites": ["InGa2Zn", "Ga3"], "H_moves_Å": 2.17, "film's_change": {"furthest_move": "O by 1.59 Å", "move_over_0.5_Å": "5 O and 1 Zn", "bonds_broken": "2 Ga–O and 1 Zn–O", "bonds_made": "1 Ga–O and 3 Zn–O"}, "hydrogen": [{"nearest_O_Å": 0.992, "next_O_Å": 1.82, "between_those_O_Å": 2.78, "nearest_O's_metals": "Ga at 1.93 Å (4 O), Ga at 1.95 Å (4 O)", "Bader_charge_e": 0.62}], "atoms_within_3.5_Å_of_the_moving_H_xyz": "H 0.00 0.00 0.00; O -0.05 0.25 0.96; O -0.13 -0.01 -1.81; Ga 0.13 2.17 0.88; Ga 0.49 -1.29 2.03; Zn -1.93 0.86 -1.25; O -1.05 2.44 -0.48; O 0.69 -2.65 0.84; O -2.91 -0.19 0.22; In 1.85 -0.49 -2.36; O 2.88 0.68 -0.97; O 1.94 2.46 1.04; Ga -2.55 -0.59 2.03; Ga -1.04 -1.40 -2.85; Zn -0.88 -3.33 0.02; O 2.02 -0.60 2.73; O -1.20 -1.50 2.87; O -1.65 -2.61 -1.63", "imaginary_wavenumber_cm⁻¹": 162, "over_the_lowest_site_eV": {"r²SCAN": 1.59, "HSE06": 1.71, "DD-PBE0": 1.77, "HISS": 1.96, "HSE06, relaxed": 1.71}, "prefactor_from_r²SCAN's_lowest_site_THz": {"100 °C": 51.0, "200 °C": 38.0, "300 °C": 33.0, "400 °C": 29.0}, "share_of_the_network's_resistance_in_r²SCAN": {"100 °C": "1%", "400 °C": "9%"}}, {"step": "the proton moves to another O", "top": "a saddle", "sites": ["GaZn3", "GaZn3"], "H_moves_Å": 1.32, "film's_change": {"furthest_move": "Zn by 0.70 Å", "move_over_0.5_Å": "2 Zn and 1 O", "bonds_broken": "1 Zn–O", "bonds_made": "1 Zn–O"}, "hydrogen": [{"nearest_O_Å": 1.187, "next_O_Å": 1.22, "between_those_O_Å": 2.38, "nearest_O's_metals": "Ga at 1.83 Å (4 O), Zn at 1.94 Å (4 O)", "Bader_charge_e": 0.62}], "atoms_within_3.5_Å_of_the_moving_H_xyz": "H 0.00 0.00 0.00; O 0.13 0.39 -1.11; O -0.40 -0.17 1.14; Zn -0.90 1.82 0.72; Zn -0.67 -1.23 -1.79; Ga 1.44 1.66 -1.24; Ga 0.59 0.53 2.58; O 0.78 2.73 0.29; Zn -1.65 -1.51 1.90; O -1.84 -2.34 -0.01; O 2.33 0.02 1.93; O 2.61 -1.38 -0.85; Ga 2.54 -1.51 0.93; O -2.73 2.06 0.35; O -1.07 1.87 2.73", "imaginary_wavenumber_cm⁻¹": 540, "over_the_lowest_site_eV": {"r²SCAN": 1.38, "HSE06": 1.45, "DD-PBE0": 1.51, "HISS": 1.65, "HSE06, relaxed": 1.46}, "prefactor_from_r²SCAN's_lowest_site_THz": {"100 °C": 4800.0, "200 °C": 2200.0, "300 °C": 1300.0, "400 °C": 940.0}, "share_of_the_network's_resistance_in_r²SCAN": {"100 °C": "9%", "400 °C": "5%"}, "sets_the_barrier_in": ["HISS"]}, {"step": "the proton turns on its O", "top": "a saddle", "sites": ["GaZn3"], "H_moves_Å": 1.74, "film's_change": {"furthest_move": "O by 0.61 Å", "move_over_0.5_Å": "1 O"}, "hydrogen": [{"nearest_O_Å": 0.984, "next_O_Å": 1.92, "between_those_O_Å": 2.6, "nearest_O's_metals": "Ga at 1.86 Å (4 O), Zn at 2.09 Å (4 O), Zn at 2.44 Å (5 O)", "Bader_charge_e": 0.6}], "atoms_within_3.5_Å_of_the_moving_H_xyz": "H 0.00 0.00 0.00; O -0.35 0.51 -0.76; O -0.94 -0.20 1.67; Zn -1.39 -1.26 -1.12; O 1.77 -1.26 -0.26; Ga 0.89 1.90 -0.79; Zn -1.47 1.63 1.09; Ga 1.89 -1.41 1.51; O 0.13 2.81 0.75; O 1.73 0.11 2.51; O -0.08 -2.20 -2.20; Ga -0.05 0.61 3.11; O -2.47 -2.23 0.44; Ga 1.71 -2.47 -1.63", "imaginary_wavenumber_cm⁻¹": 289, "over_the_lowest_site_eV": {"r²SCAN": 1.41, "HSE06": 1.48, "DD-PBE0": 1.52, "HISS": 1.64, "HSE06, relaxed": 1.49}, "prefactor_from_r²SCAN's_lowest_site_THz": {"100 °C": 50.0, "200 °C": 44.0, "300 °C": 41.0, "400 °C": 39.0}, "share_of_the_network's_resistance_in_r²SCAN": {"100 °C": "8%", "400 °C": "2%"}, "sets_the_barrier_in": ["r²SCAN", "HSE06", "DD-PBE0", "HSE06, relaxed"]}], "long-range_barrier_eV": {"r²SCAN": 1.41, "HSE06": 1.48, "DD-PBE0": 1.52, "HISS": 1.65, "HSE06, relaxed": 1.49}, "its_range_across_methods": {"eV": 0.25, "percent_of_their_mean": 16}, "that_barrier_plus_the_lowest_site's_formation_energy_eV": {"r²SCAN": 0.01, "HSE06": 0.2, "DD-PBE0": 0.66, "HISS": 0.59, "HSE06, relaxed": 0.24}, "level_(+1/−1)_between_the_lowest_forms,_with_H⁻_alone_at_−1,_from_the_conduction_edge_eV": {"r²SCAN": 0.82, "HSE06": 0.68, "DD-PBE0": 0.23, "HISS": 0.38, "HSE06, relaxed": 0.64}, "that_level_with_the_lower_of_H⁻_and_a_hydroxyl_beside_two_trapped_electrons_eV": {"r²SCAN": 0.59, "HSE06": 0.41, "DD-PBE0": -0.03, "HISS": 0.16, "HSE06, relaxed": 0.36}, "methods_agree_on_that_one's_sign": false, "diffusivity": {"100 °C": {"log10_of_D_in_cm²/s": {"r²SCAN": -20.4, "HSE06": -21.1, "DD-PBE0": -21.5, "HISS": -22.9, "HSE06, relaxed": -21.2}, "range_in_decades": 2.4, "log10_of_D_at_the_edge": {"r²SCAN": -20.4, "HSE06": -21.1, "DD-PBE0": -22.3, "HISS": -22.9, "HSE06, relaxed": -21.2}, "proton's_over_deuteron's_in_r²SCAN": 1.4}, "200 °C": {"log10_of_D_in_cm²/s": {"r²SCAN": -16.5, "HSE06": -17.1, "DD-PBE0": -17.3, "HISS": -18.3, "HSE06, relaxed": -17.1}, "range_in_decades": 1.8, "log10_of_D_at_the_edge": {"r²SCAN": -16.5, "HSE06": -17.1, "DD-PBE0": -17.9, "HISS": -18.3, "HSE06, relaxed": -17.1}, "proton's_over_deuteron's_in_r²SCAN": 1.3}, "300 °C": {"log10_of_D_in_cm²/s": {"r²SCAN": -13.9, "HSE06": -14.4, "DD-PBE0": -14.6, "HISS": -15.4, "HSE06, relaxed": -14.4}, "range_in_decades": 1.5, "log10_of_D_at_the_edge": {"r²SCAN": -13.9, "HSE06": -14.4, "HISS": -15.4, "HSE06, relaxed": -14.4}, "proton's_over_deuteron's_in_r²SCAN": 1.3}, "400 °C": {"log10_of_D_in_cm²/s": {"r²SCAN": -12.1, "HSE06": -12.5, "DD-PBE0": -12.7, "HISS": -13.4, "HSE06, relaxed": -12.5}, "range_in_decades": 1.3, "log10_of_D_at_the_edge": {"r²SCAN": -12.1, "HSE06": -12.5, "DD-PBE0": -13.1, "HISS": -13.4, "HSE06, relaxed": -12.5}, "proton's_over_deuteron's_in_r²SCAN": 1.3}}, "Arrhenius_fit_of_D": {"activation_energy_eV": {"r²SCAN": 1.39, "HSE06": 1.43, "DD-PBE0": 1.46, "HISS": 1.58, "HSE06, relaxed": 1.44}, "log10_of_D0_in_cm²/s": {"r²SCAN": -1.7, "HSE06": -1.8, "DD-PBE0": -1.7, "HISS": -1.5, "HSE06, relaxed": -1.7}}, "notes": ["The defect was undone at 49 minima of charge +1, and gains of up to 0.33 eV were added back at 17 of all 374."], "run_times": ["rough r²SCAN relaxations of a search, in our DFT code, 44 runs (168 atoms): 49 to 198 s each on 4 vCPUs (AMD EPYC, Intel Xeon).", "rough r²SCAN searches for saddles, from guesses or nudged elastic bands, with their descents, in our DFT code, 120 runs (169 atoms): 700 to 5,646 s each on 4 vCPUs (AMD EPYC, Intel Xeon).", "rough r²SCAN nudged elastic bands with twice the images, and their saddles and descents, in our DFT code (169 atoms): 1,134 s on 8 vCPUs (AMD EPYC).", "rough r²SCAN searches for saddles, from guesses or nudged elastic bands, with their descents, in our DFT code, 19 runs (169 atoms): 211 to 1,426 s each on 8 vCPUs (AMD EPYC, Intel Xeon).", "rough r²SCAN relaxations of a search, in our DFT code, 11 runs (168 atoms): 28 to 118 s each on 8 vCPUs (AMD EPYC, Intel Xeon).", "r²SCAN relaxation and single point, in our DFT code, 4 runs (169 atoms): 12 to 17 s each on one H200.", "single points in HSE06, DD-PBE0, HISS, with the search for lower states, in our DFT code, 13 runs (169 atoms): 39 to 57 s each on one H200.", "HSE06 relaxation and single point, in our DFT code, 4 runs (169 atoms): 22 to 30 s each on one H200.", "the whole cell's rough r²SCAN force constants, by finite differences, in our DFT code, 13 runs (169 atoms): 115 to 171 s each on one H200.", "r²SCAN saddle search and single point, in our DFT code, 9 runs (169 atoms): 13 to 24 s each on one H200.", "HSE06 saddle search and single point, in our DFT code, 9 runs (169 atoms): 26 to 50 s each on one H200.", "the molecule H₂ in each method, in our DFT code (2 atoms): 53 s on one H200.", "r²SCAN saddle search and single point, in our DFT code, 5 runs (169 atoms): 259 to 512 s each on 8 vCPUs (AMD EPYC, Intel Xeon).", "single points in HSE06, DD-PBE0, HISS, with the search for lower states, in our DFT code, 5 runs (169 atoms): 43 to 64 s each on one H100.", "HSE06 saddle search and single point, in our DFT code, 5 runs (169 atoms): 28 to 44 s each on one H100.", "the whole cell's rough r²SCAN force constants, by finite differences, in our DFT code, 5 runs (169 atoms): 136 to 159 s each on one H100."]}